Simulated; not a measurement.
{"formula": "ScFe2", "space_group": "Fd-3m", "property": "surface energy and work function", "of": {"face": "(1 1 1)", "termination": "half a plane of Fe, with Sc at 0.51 Å beneath it as cut"}, "method": {"name": "r²SCAN on a slab", "program": "dft", "known_error": "In our r²SCAN tests on four faces of Fe and Ni, work functions were 0.25 to 1.0 eV too low, and Fe's mean surface energy matched measurement; other magnets' are untested."}, "notes": ["The slab was started in the crystal's magnetic order, and no other was tried at the face.", "The surface stress is rough: in our test on one face of a metal, it went from 0.8 to 1.9 N/m with the mesh and the thickness.", "The moments are sizes, for each element's outermost atoms, however deep those lie. Each is within a sphere whose radius is about 0.4 of its atom's shortest bond, so a change in that bond at the face changes the value by that alone.", "The cut leaves half of one plane on each side, and a face that ends in a whole plane can have very different values.", "The cut breaks 41.9 Sc–Fe (2.92 Å), 14.0 Fe–Fe (2.49 Å) and 14.0 Sc–Sc (3.05 Å) bonds per nm², for the two new faces together.", "The slab is bare and stoichiometric. A learned potential (PET-OMat) chose its cut and starting positions, from which r²SCAN relaxed it. A reconstruction may have been missed, and no other thickness was tried.", "The remaining notes are on the crystal's structure and ground state.", "r²SCAN can give a metal moments that are too large, or that the real one lacks, and can choose the wrong order."], "structure": {"origin_choice": 2, "cell": {"a": 7.04}, "sites": [["Sc", "8a", 0.125, 0.125, 0.125], ["Fe", "16d", 0.5, 0.5, 0.5]], "relaxed_in": "r²SCAN", "starting_structure": "a measured one from the Crystallography Open Database", "slab": {"atoms": 36, "thickness_A": 12.2, "surface_cell": {"a": 4.98, "b": 8.62, "gamma": 90.0}}}, "values": {"surface_energy_J_per_m2": 2.1, "work_function_eV": 3.14, "tensile_surface_stress_averaged_over_directions_N_per_m": 1.8, "outer_atoms_move_out_from_slab_middle_A": {"Fe": -0.13}, "moment_within_spheres_of_topmost_atoms_μB": {"Fe": 2.81, "Sc": 0.59}, "their_moment_within_spheres_in_the_crystal_μB": {"Fe": 2.46, "Sc": 0.75}}, "ground_state": {"method": "r²SCAN", "program": "dft", "energy_above_hull_meV_per_atom": 0, "magnetic_order": "ferrimagnetic"}, "notes_on_the_results": {"notes": ["Another cut of this face gives 2.14 J/m², as the mean of its two sides."]}, "run_times": {"this_property": ["The learned potential PET-OMat, first guess at the structure, which DFT may not use (6 atoms): 8 s on 4 vCPUs (AMD EPYC).", "The learned potential PET-OMat, screening and relaxations of candidate slabs, 3 runs (at most 96 atoms): from 23 s (1 face) to 85 s (7 faces) on 16 vCPUs (AMD EPYC), summing to 2.2 min.", "r²SCAN relaxation in a fixed cell, 7 runs (spin-polarised, cell with vacuum): from 34 s (18 atoms, 64 k-points, 4 steps) to 8.2 min (60 atoms, 24 k-points, 5 steps) on 16 vCPUs (AMD EPYC), summing to 21 min.", "r²SCAN single point, 11 runs (spin-polarised): from 38 s (18 atoms, 121 k-points, cell with vacuum) to 6.0 min (60 atoms, 44 k-points, cell with vacuum) on 16 vCPUs (AMD EPYC), summing to 27 min.", "r²SCAN single point, 3 runs (6 atoms, spin-polarised): from 74 s (1,936 k-points) to 2.3 min (2,376 k-points) on 4 vCPUs (AMD EPYC), summing to 5.0 min.", "Together these used 14 vCPU-hours.", "These runs were for 7 cuts of its faces together."]}}